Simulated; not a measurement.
{"formula": "MnW2Se2S4", "space_group": "Pc", "property": "effective masses", "method": {"name": "r²SCAN+rVV10 without spin–orbit coupling or phonons, as the bare bands' conductivity masses, averaged over each edge's carriers at 300 K", "program": "The DFT code and BoltzTraP2 26.3.1"}, "notes": ["The layers lie in the bc plane.", "A carrier's mass is the harmonic mean over directions.", "The distance to the next band is the least at one k-point, among the states within 0.1 eV of the edge.", "Spin–orbit coupling on its heavy atoms can change the masses markedly.", "The moments are held in their order, which a real crystal may have lost at 300 K. Another order, even of nearly the same energy, can halve or double a heavy mass.", "Values are capped at 50 mₑ. A heavier mass is only rough, and the interpolation's noise can make it far too light.", "The remaining notes are on the crystal's structure and ground state.", "r²SCAN+rVV10 can choose the wrong magnetic order, or give one to a crystal that really has none."], "caution": "Some of these results are doubtful; see the notes after them.", "structure": {"cell": {"a": 18.924, "b": 3.215, "c": 5.59, "beta": 95.69}, "sites": [["Mn", "2a", 0, 0.2362, 0], ["W", "2a", 0.3352, 0.2501, 0.4451], ["W", "2a", 0.6648, 0.2501, 0.2221], ["Se", "2a", 0.0825, 0.2597, 0.3613], ["Se", "2a", 0.9177, 0.2592, 0.306], ["S", "2a", 0.2531, 0.2498, 0.0844], ["S", "2a", 0.4173, 0.2499, 0.1395], ["S", "2a", 0.5827, 0.2499, 0.5277], ["S", "2a", 0.7469, 0.2498, 0.5828]], "relaxed_in": "r²SCAN+rVV10", "starting_structure": "a calculated one from the Alexandria database"}, "values": {"electron_mass_mₑ": 3.9, "electron_masses_by_direction_mₑ": {"along b": 1.8, "along c": 5.7, "normal to the bc plane": 30}, "electron_mass_within_layers_mₑ": 2.8, "electron_density_of_states_mass_mₑ": 7.3, "effective_density_of_conduction_states_at_300_K_per_cm3": 5e+20, "distance_to_the_next_conduction_band_of_its_spin_eV": 0.0, "hole_mass_mₑ": 2.0, "hole_masses_by_direction_mₑ": {"along c": 1.1, "along b": 1.8, "normal to the bc plane": "over 50"}, "hole_mass_within_layers_mₑ": 1.3, "hole_density_of_states_mass_mₑ": 2.3, "effective_density_of_valence_states_at_300_K_per_cm3": 9e+19, "distance_to_the_next_valence_band_of_its_spin_eV": 0.0}, "ground_state": {"method": "r²SCAN+rVV10", "program": "dft", "energy_above_hull_meV_per_atom": 76, "magnetic_order": "antiferromagnetic"}, "notes_on_the_results": {"notes": ["Holes: 1.07 mₑ along c, 1.77 along b and over 9300 normal to the bc plane, with a harmonic mean of 2.00. Within the layers the mass runs from 1.07 mₑ along c to 1.77 along b, with a harmonic mean of 1.34. Their density-of-states mass, with all bands and valleys, is 2.35 mₑ. At the edge's own wavevector, the next band of its spin lies 0.77 eV lower. Among the states within 0.1 eV of the edge, that vertical distance falls to zero.", "The gap of these bands, 0.27 eV, is well under HSE06's, 0.46, but HSE06 can overstate the gaps of such compounds, so either may be the nearer.", "The real crystal may be a metal, without these band edges.", "The magnetic cell is twice as large as the crystal's primitive cell. That folds the bands, so the next band can be the same one, brought from another wavevector.", "The remaining notes are on the crystal's structure and ground state.", "The crystal's relaxation began in space group P3m1 with 9 atoms in the primitive cell, and didn't keep that symmetry.", "The ground state's band edges weren't searched for again with spin–orbit coupling, so its gap with that may be too wide.", "Calculated moments can open a gap as narrow as this crystal's in one that is really a metal, as r²SCAN's do in TaSe₂, though a real gap may also be wider."], "on_the_method": {"known_error": "We have no test on magnets or on bands as narrow as its electrons', whose masses depend strongly on the functional, and whose real carriers often hop as small polarons."}}, "run_times": {"this_property": ["r²SCAN+rVV10 single point with band energies, 2 runs (36 atoms, 77 k-points, spin-polarised): 1.7 min (bands at 31 k-points) and 6.7 min (bands at 227 k-points) on 16 vCPUs (AMD EPYC).", "r²SCAN+rVV10 single point with band energies, 7 runs (36 atoms, 77 k-points, spin-polarised): from 49 s (bands at 1 k-point) to 6.1 min (bands at 261 k-points) on 16 vCPUs (AMD EPYC), summing to 29 min.", "BoltzTraP2, band interpolation and Boltzmann transport (36 atoms, 16 bands, 513 irreducible k-points): 14 s on 4 vCPUs (Intel Xeon).", "Together these used 9.9 vCPU-hours."]}}